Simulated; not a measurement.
{"property": "migration barrier of a dopant or an impurity", "host": "GaSb", "host_structure": "zinc-blende", "guest": "Ge", "defect": "interstitial Ge", "charge": 2, "unpaired_electrons": 0, "choice_of_charge": "A rough first look in r²SCAN tried the charges +4, +2 and 0, and set aside +4 and 0, for which it had no lowest form that held its carriers. This one was taken as the only one left. It needn't be the stable one at a given Fermi level.", "definition": "The highest point of the lowest path that was found on which the guest can travel without end in at least one direction, counted from the defect's lowest form (a form is a relaxed local minimum), at a fixed charge and spin. As for diffusion in equilibrium, the path needn't pass through that form, though a guest that starts there has to get out of it first. The guest may take a host atom's site while that atom stays beside it (within 3.3 Å for the lowest form, unless the path has a lower one, and about 4.7 Å on the way, or 0.3 Å more in the larger cell). It leaves out the energy to form the defect, and any trapping at others.", "method": "Plane-wave PAW DFT in our DFT code, on the host's r²SCAN lattice, with the supercell fixed and all atoms free. Forms were relaxed from many starts and joined by climbing-image elastic bands, in r²SCAN at 420 eV, in 64 sites with 2×2×2 k-points. The search then went on from its low forms and hops in 128 sites with one mean-value k-point. In all it took 84 relaxations and 51 bands in r²SCAN. r²SCAN's barrier is from single points on the deciding structures, at 520 eV with 2×2×2 k-points. HSE06's adds to each of those the change from r²SCAN to HSE06 in the 64-site cell, where both relaxed the forms and the bands. HSE06 had no search of its own. The barrier has no spin polarisation. Single points at 420 eV, with the searches' k-points, then tested the lowest form and the highest saddle against r²SCAN's triplet and, if that lay under 2.5 eV above, against a start with opposite spins. Warnings about magnetism can come from those. A charged cell has a uniform background, and no correction, which would nearly cancel in a barrier. There is no zero-point, thermal, spin–orbit or added dispersion term.", "known_errors": "Against measured barriers of interstitials, r²SCAN missed 13 in covalent semiconductors, mostly silicon, by 0.11 eV on average (at worst 0.75 too low); 5 of H, Li and He in TiO₂, SnO₂ and In₂O₃ by 0.42 eV on average (at worst 1.15 too low); and 10 loosely measured ones, most in nitrides, by 0.43 eV on average (at worst 1.15 too low). HSE06 did about as well. None was of a halogen or in HfO₂, ZrO₂ or Al₂O₃, and a measured barrier can include trapping or be along a harder direction. The search can miss a lower form or path. A second one, with other random starts and twice the effort, moved 3 of 97 barriers by over 0.1 eV. VASP, on the same structures, came within 0.02 eV of 18 r²SCAN barriers of closed-shell defects in hosts with a gap, on average, and 0.11 at worst.", "migration_barrier_eV": {"r2SCAN": null, "HSE06": null}, "why_null": {"r2SCAN": "At the highest saddle, r²SCAN has a spin-polarised state 0.07 eV lower, in which holes have spread into the host's valence band, so the defect doesn't hold this charge there.", "HSE06": "At the highest saddle, r²SCAN has a spin-polarised state 0.07 eV lower, in which holes have spread into the host's valence band, so the defect doesn't hold this charge there."}, "path": {"about": "Structures and energies here are r²SCAN's as relaxed, before the final single points, and energies count from form A. A letter stands for all of a form's copies by symmetry, and a hop may be taken either way. Up to five of the lowest forms are listed, with those on the path. Other atoms than those named may lie well off their sites.", "forms": {"A": {"r2SCAN_energy_eV": 0.0, "is": "Ge between the sites. Nearest to the guest are 4 Ga at 2.78 to 2.81 Å and 6 Sb at 3.10 to 3.12 Å."}, "B": {"r2SCAN_energy_eV": 0.09, "is": "Ge on a site of Ga, with a displaced Ga atom 2.9 Å from it. Nearest to the guest are 4 Sb at 2.68 to 2.73 Å and 1 Ga at 2.85 Å."}, "C": {"r2SCAN_energy_eV": 0.26, "is": "Ge between the sites. Nearest to the guest are 4 Sb at 2.75 to 2.79 Å and 6 Ga at 3.14 to 3.17 Å."}, "D": {"r2SCAN_energy_eV": 0.34, "is": "Ge on a site of Ga, with a displaced Ga atom 3.2 Å from it. Nearest to the guest are 4 Sb at 2.67 to 2.75 Å and 1 Ga at 3.20 Å."}, "E": {"r2SCAN_energy_eV": 1.11, "is": "Ge on a site of Sb, with a displaced Sb atom 2.9 Å from it. Nearest to the guest are 4 Ga at 2.50 to 2.66 Å and 1 Sb at 2.88 Å."}}, "hops": [{"hop": 1, "between": ["A", "C"], "largest_moves": "Ge by 2.6 Å", "r2SCAN_energies_along_it_eV": [0.01, 0.31, 1.33, 0.81, 0.37, 0.27], "is_the_highest": true}], "a_sequence_of_hops_that_repeats": [1, 1], "at_the_highest_saddle": "Nearest to the guest are 3 Sb at 2.70 to 2.72 Å and 3 Ga at 2.76 Å."}, "r2SCAN_as_relaxed_by_sites_in_the_supercell_eV": {"64": 1.25, "128": 1.33, "64, for the larger cell's form and saddle": 1.25}, "structures": {"about": "The cells are the host's r²SCAN ones. The atoms are those within 4.5 Å of the guest, in Å from it, as r²SCAN relaxed them. The saddle needn't lie beside the lowest form.", "space_group": "F-43m (216)", "conventional_cell_ang": [[6.132, 0.0, 0.0], [0.0, 6.132, 0.0], [0.0, 0.0, 6.132]], "supercell_ang": [[0.0, 12.265, 12.265], [12.265, 0.0, 12.265], [12.265, 12.265, 0.0]], "lowest_form": ["Ge 0.00 0.00 0.00", "Ga -1.60 1.62 1.61", "Ga -1.59 -1.61 -1.62", "Ga 1.63 -1.62 1.61", "Ga 1.63 1.62 -1.62", "Sb -3.10 0.00 -0.01", "Sb 0.02 0.00 3.10", "Sb 0.02 -3.11 -0.01", "Sb 0.02 3.11 -0.01", "Sb 0.02 0.00 -3.12", "Sb 3.12 0.00 -0.01"], "highest_saddle": ["Ge 0.00 0.00 0.00", "Sb 2.41 0.87 0.87", "Sb -0.90 -2.41 0.89", "Sb -0.90 0.89 -2.41", "Ga 0.78 -0.78 2.53", "Ga 0.78 2.53 -0.78", "Ga -2.51 -0.81 -0.81", "Sb 2.24 -2.24 -2.25", "Ga 0.74 -3.81 -0.72", "Ga 0.74 -0.72 -3.81", "Ga -2.30 2.30 2.30", "Ga 3.84 -0.75 -0.75", "Sb -3.90 0.79 0.79", "Sb -0.81 0.81 3.92", "Sb -0.81 3.92 0.81"]}, "warnings_in_any_run_including_those_set_aside": {"cutoff_below_recommended": "The cutoff of 420 eV is below the recommended 500 eV.", "neb_end_point": "The last end point has a residual force of 0.227 eV/Å, so the barrier from this end point is underestimated.", "lost_moment": "An atom or the cell lost its initial magnetic moment."}, "run_times": ["a first look at one charge, with several r²SCAN relaxations side by side, in our DFT code (65 atoms): 639 s on 16 vCPUs (AMD EPYC).", "a stretch of the search, which is many r²SCAN relaxations and elastic bands, in our DFT code, 6 runs (65 to 129 atoms): 1,474 to 6,856 s each on 16 vCPUs (AMD EPYC).", "r²SCAN single point, in our DFT code, 2 runs (65 atoms): 51 to 83 s each on 16 vCPUs (AMD EPYC).", "r²SCAN single point, at the higher cutoff and on the finer mesh, in our DFT code, 5 runs (129 atoms): 216 to 251 s each on 16 vCPUs (AMD EPYC).", "relaxations in r²SCAN and then in HSE06, in our DFT code, 2 runs (65 atoms): 301 to 494 s each on 16 vCPUs (AMD EPYC).", "elastic bands in r²SCAN and then in HSE06, with their ends' relaxations, in our DFT code, 3 runs (65 atoms): 784 to 1,669 s each on 32 vCPUs (AMD EPYC).", "HSE06 single point, in our DFT code (65 atoms): 383 s on 16 vCPUs (AMD EPYC).", "r²SCAN single points that test a closed shell against spin-polarised states, in our DFT code (129 atoms): 508 s on 16 vCPUs (AMD EPYC).", "r²SCAN and HSE06 single points that test a closed shell against spin-polarised states, in our DFT code, 2 runs (65 atoms): 2,126 to 2,345 s each on 16 vCPUs (AMD EPYC)."]}